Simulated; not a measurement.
{"formula": "InAlP2", "space_group": "I-42d", "property": "relaxed structure and ground state", "method": {"name": "rVV10", "program": "VASP 6.6.1", "in_general": "The crystal is relaxed with density functional theory in VASP, a plane-wave PAW code, using rVV10, a nonlocal van der Waals functional, with spin. DFT starts from a learned potential's guess (PET-MAD or PET-OMat) where that lies near the starting structure, and from the starting structure too where the guess goes far. A few collinear magnetic orders are tried wherever a moment survives, and the relaxation keeps the starting symmetry unless such an order lowers it. All this is at 0 K, for perfectly ordered crystals, without zero-point energy, spin–orbit coupling or a Hubbard U. VASP gives the energies, forces and stresses, and our own optimiser moves the atoms and the cell, with the stress corrected for the finite cutoff.", "caveats": ["The real crystal is zinc blende with In and Al at random. This is an ordered model of it, of the chalcopyrite type."]}, "structure": {"cell": {"a": 5.746, "c": 11.43}, "sites": [["In", "4a", 0, 0, 0], ["Al", "4b", 0, 0, 0.5], ["P", "8d", 0.2794, 0.25, 0.125]], "relaxed_in": "rVV10", "starting_structure": "a calculated one from the Alexandria database", "before_relaxation": {"space_group": "I-42d", "cell": {"a": 5.725, "c": 11.394}, "sites": [["In", "4a", 0, 0, 0], ["Al", "4b", 0, 0, 0.5], ["P", "8d", 0.2781, 0.25, 0.125]]}}, "values": {"volume_Å3_per_atom": 23.58, "density_g_per_cm3": 3.59, "formation_energy_eV_per_atom": -0.45, "band_gap_eV": 1.5, "least_direct_gap_eV": 1.5, "magnetic_order": "none"}, "notes_on_the_results": {"notes": ["Relaxed InAlP₂: space group I-42d, 8 atoms in the primitive cell, 23.58 Å³ per atom, 3.59 g/cm³", "Neighbours: In has 4 P at 2.58 Å [InP₄ tetrahedron]. Al has 4 P at 2.39 Å [AlP₄ tetrahedron]. P has 2 Al at 2.39 Å and 2 In at 2.58 Å.", "Formation energy: −0.450 eV per atom, from fcc In (space group Fm-3m, not its usual form), fcc Al (space group Fm-3m) and black P (space group Cmce; measured enthalpies usually start from red P or else from white P, which lies higher).", "Magnetism: no moments survive from a start with parallel spins.", "Band gap (rVV10): 1.50 eV, direct, at Γ."]}, "run_times": {"this_calculation": ["The learned potential PET-MAD, first guess at the structure, which DFT may not use (8 atoms): 18 s on 4 vCPUs (Intel Xeon).", "VASP, rVV10 single point, 2 runs (8 atoms): 39 s (147 k-points) and 73 s (32 k-points, spin-polarised, light settings) on 16 vCPUs.", "The learned potential PET-OMat, finite-difference Hessian to precondition DFT's relaxation (8 atoms): 7 s on 4 vCPUs (AMD EPYC).", "VASP, rVV10 relaxation (8 atoms, 32 k-points, 3 steps): 59 s on 16 vCPUs (Intel Xeon).", "VASP, rVV10 single point with band energies (8 atoms, 75 k-points, bands at 62 k-points): 66 s on 16 vCPUs (Intel Xeon).", "Together these used 65 vCPU-minutes."]}}